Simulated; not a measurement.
{"title": "H₂S(g) → SH* + H*, at the two atoms of one dimer (bare Si and bare Si) on otherwise H-covered Si(001)-2×1", "sort": "dissociative adsorption", "process": "epitaxy on Si from the vapour, or its doping, pretreatment or contamination", "equation": "H₂S(g) → SH* + H*", "surface": "H-covered Si(001)-2×1: rows of dimers, eight to a cell. Each dangling bond bears H, except at the reacting site. The site is the two atoms of one dimer (Si and Si), which are bare. What it costs to uncover a site isn't counted. In the equation, * marks a group on the surface.", "molecules": ["hydrogen sulfide"], "series": [{"series": "dissociative adsorption, as the reaction changes (crystal: Si; face: (001)-2×1; cover of the other sites: H; at the two atoms of one dimer (bare Si and bare Si))", "what_changes": "the reaction", "here": "H₂S(g) → SH* + H*"}, {"series": "dissociative adsorption, as the cover of the other sites changes (reaction: H₂S(g) → SH* + H*; crystal: Si; face: (001)-2×1; at the two atoms of one dimer (bare Si and bare Si))", "what_changes": "the cover of the other sites", "here": "H"}, {"series": "dissociative adsorption, as the crystal changes (reaction: H₂S(g) → SH* + H*; face: (001)-2×1; cover of the other sites: H; site: the two atoms of one dimer)", "what_changes": "the crystal", "here": "Si, at the two atoms of one dimer (bare Si and bare Si)"}, {"series": "dissociative adsorption, as the face changes (reaction: H₂S(g) → SH* + H*; crystal: Si; cover of the other sites: H)", "what_changes": "the face", "here": "(001)-2×1, at the two atoms of one dimer (bare Si and bare Si)"}, {"series": "dissociative adsorption, as the site changes (reaction: H₂S(g) → SH* + H*; crystal: Si; face: (001)-2×1; cover of the other sites: H)", "what_changes": "the site", "here": "at the two atoms of one dimer (bare Si and bare Si)"}], "method": {"slab": "The slab has 7 atomic layers, and was built at the bulk's r²SCAN+rVV10 lattice constants. Its lowest two layers are held, as is the underside's ending of H. The top's reconstruction and cover were chosen, and weren't tested against others. For this record DFT relaxed all but the 64 held atoms of the slab's 158 (Si₁₁₂H₄₆), in a periodic cell of 15.37 by 15.37 Å at 90° (2.36 nm²) that is 25 Å high.", "dft": "Plane-wave PAW DFT in our DFT code, with a cutoff of 510 eV (around which the plane waves fade out), the single k-point (0.25, 0.25), Gaussian smearing of 0.02 eV and a dipole correction. Each gas is one molecule in a box, at the same cutoff. Structures were converged on r²SCAN+rVV10's own forces, to 0.03 eV/Å unless a doubt says otherwise, by our optimiser, in which a learned potential only chooses the next point. Each energy is then a single point with a search for lower electronic states, magnetic ones included. The values in HSE06-D3(BJ), rev-vdW-DF2 and RPBE are such single points on r²SCAN+rVV10's structures, and not those methods' own minima or saddles. RPBE has no dispersion term, so can put a state that dispersion binds, as it does a large adsorbed molecule, far too high.", "search": "Paths were searched with the potential PET-MAD (PET-MAD-S 1.6, learned from r²SCAN without spin), with D3(BJ) added. From 2 choices of reacting atoms it relaxed 102 poses with the bonds half made, tried to climb from 8 of them to saddles, and drove the bonds from 10 other starts, and found 10 paths, repeats included. 4 of the lowest paths were then tried in DFT. The record gives one that runs downhill from the gas if there is one, and otherwise the lowest, preferring those without side reactions. Each saddle has a negative curvature in DFT, and was followed down on both sides. A lower path, or another reaction altogether, may exist. Any barrier between the gas and the path's start wasn't searched for in DFT.", "clusters": "A value “on a cluster” is the slab's in HSE06-D3(BJ), plus the named method's less HSE06-D3(BJ)'s on H14SSi9, which is cut from each structure around the reacting atoms, with H on its 12 cut bonds. A gas is its own cluster. Those runs are our DFT code's, all-electron and scalar-relativistic, with the functionals in x2c-TZVPPall with added diffuse functions, and with no counterpoise correction. CCSD(T) is on restricted Hartree–Fock orbitals, with a frozen core and frozen natural orbitals, in x2c-TZVPPall, and MP2 adds the step to x2c-QZVPPall with diffuse functions, without extrapolating. Whatever the cluster leaves out, such as most of a molecule's binding by dispersion, stays the hybrid's. As a test of the cut, the change from r²SCAN+rVV10 to HSE06-D3(BJ) in the reaction energy differs by 0.01 eV between cluster and slab, or 0% of that value.", "zero_point_terms": "They are harmonic, from the vibrations of 9 atoms at and around the reacting bonds, with all the others held. Each is for r²SCAN+rVV10's own states, and needn't suit a method whose value is between others.", "warnings": "The optimiser's points go through the program's interface for dynamics, which can warn of a trajectory's energy whenever the search jumps to an unrelated structure. A real change of electronic state at a given structure shows against its single point, and is then listed as a doubt."}, "known_errors": ["This sort of step missed our check against measurements. Against 3 measured activation energies of hydrides' and HCl's sticking on Si(001) and Ge(001), with zero-point terms added and the lowest of our mechanisms for each, r²SCAN+rVV10 was off by 0.33 eV on average (98% of their mean size), and too low in each. On the same structures the error was 0.26 eV (77%) in HSE06-D3(BJ), 0.21 eV (62%) in rev-vdW-DF2, 0.19 eV (57%) in RPBE. An apparent activation energy of sticking is only a rough measure of the saddle's energy from the gas.", "In 94 random steps of this kind, a second search with two to four times the tries found a path more than 0.1 eV lower, or one with no barrier, in 6, where barriers averaged 1.0 eV. Six slower ones hadn't ended, and neither search can find a mechanism that wasn't among its routes.", "On our structures, mostly of non-metals, VASP's single points repeated 133 of r²SCAN+rVV10's barriers to 0.008 eV on average (1% of their mean size), and 159 reaction energies to 0.012 eV (1%). A finer k-mesh moved such values by under 0.01 eV on average (under 1%), and by 0.17 eV at most.", "Energies are electronic ones, extrapolated to no smearing, with no zero-point, thermal or entropy terms and no spin–orbit coupling. They hold for this slab and coverage, and the slab's size wasn't varied for this case."], "reacting_bonds": {"site_and_mechanism": "SH goes to a surface Si atom and H to the other", "bonds_to_form": ["S159–Si11", "H160–Si12"], "bonds_to_break": ["S159–H160"]}, "outcome": "One saddle was found on the path.", "values": [{"quantity": "barrier", "definition": "The energy of the saddle less that of the path's start.", "eV": {"r²SCAN+rVV10": 0.06, "CCSD(T) on a cluster": 0.16, "HSE06-D3(BJ)": 0.08, "rev-vdW-DF2": 0.06, "RPBE": 0.06, "ωB97M-V on a cluster": 0.19}, "agreement": "The slab's 3 methods with dispersion span 0.02 eV.", "zero_point_term_to_add_eV": {"r²SCAN+rVV10": -0.05}}, {"quantity": "saddle's energy from the gas", "definition": "The energy of the saddle less that of the reactants apart. It's negative where the saddle lies below the gas's level.", "eV": {"r²SCAN+rVV10": -0.67, "CCSD(T) on a cluster": -0.49, "HSE06-D3(BJ)": -0.74, "rev-vdW-DF2": -0.62, "RPBE": -0.24, "ωB97M-V on a cluster": -0.58}, "agreement": "The slab's 3 methods with dispersion agree on the sign, and span 0.12 eV, or 18% of r²SCAN+rVV10's value. RPBE, without dispersion, has the same sign as r²SCAN+rVV10.", "zero_point_term_to_add_eV": {"r²SCAN+rVV10": 0.03}}, {"quantity": "reverse barrier", "definition": "The energy of the saddle less that of intermediate 1.", "eV": {"r²SCAN+rVV10": 2.11, "CCSD(T) on a cluster": 2.22, "HSE06-D3(BJ)": 2.04, "rev-vdW-DF2": 1.91, "RPBE": 1.94, "ωB97M-V on a cluster": 2.24}, "agreement": "The slab's 3 methods with dispersion span 0.20 eV, or 9% of r²SCAN+rVV10's value.", "zero_point_term_to_add_eV": {"r²SCAN+rVV10": -0.04}}, {"quantity": "adsorption energy", "definition": "The energy of the path's start less that of the reactants apart. It's negative where the gas binds. In that state Si11–S159 formed already, though none of the step's bonds has parted. Only places near the reacting sites were searched.", "eV": {"r²SCAN+rVV10": -0.73, "CCSD(T) on a cluster": -0.65, "HSE06-D3(BJ)": -0.82, "rev-vdW-DF2": -0.68, "RPBE": -0.3, "ωB97M-V on a cluster": -0.77}, "agreement": "The slab's 3 methods with dispersion agree on the sign, and span 0.14 eV, or 19% of r²SCAN+rVV10's value. RPBE, without dispersion, has the same sign as r²SCAN+rVV10.", "zero_point_term_to_add_eV": {"r²SCAN+rVV10": 0.08}}, {"quantity": "reaction energy", "definition": "The energy of the path's end less that of the reactants apart. It's negative where the step releases energy. The product is the minimum in which this path ends, and may not be the lowest.", "eV": {"r²SCAN+rVV10": -2.76, "CCSD(T) on a cluster": -2.71, "HSE06-D3(BJ)": -2.76, "rev-vdW-DF2": -2.53, "RPBE": -2.18, "ωB97M-V on a cluster": -2.8}, "agreement": "The slab's 3 methods with dispersion agree on the sign, and span 0.23 eV, or 8% of r²SCAN+rVV10's value. RPBE, without dispersion, has the same sign as r²SCAN+rVV10.", "zero_point_term_to_add_eV": {"r²SCAN+rVV10": 0.07}}], "rate_constants": {"about": "log₁₀ of rates in s⁻¹ over one saddle at one site, by harmonic transition-state theory. Each takes its method's energies, and r²SCAN+rVV10's quantum vibrations of the atoms that the zero-point terms cover, with those under 50 cm⁻¹ raised to that. The spread is that of the methods with dispersion. It isn't the whole error, since tunnelling, other paths, anharmonic motion and the other atoms' entropy are left out. None is given where a barrier is too low for the theory, or from a molecule that the method binds by under 3kT. They haven't been checked against measurements, and aren't rates of growth or etching.", "tables": [{"of": "From the gas over the saddle. It's for a free site and an ideal gas at 1 Torr, and holds while adsorbed molecules mostly desorb again. None is given where they would mostly fill the site.", "rates": [{"celsius": 600, "log10_per_second": {"r²SCAN+rVV10": null, "CCSD(T) on a cluster": 4.6, "HSE06-D3(BJ)": null, "rev-vdW-DF2": null, "RPBE": 3.2, "ωB97M-V on a cluster": null}}, {"celsius": 800, "log10_per_second": {"r²SCAN+rVV10": null, "CCSD(T) on a cluster": 4.2, "HSE06-D3(BJ)": null, "rev-vdW-DF2": null, "RPBE": 3.0, "ωB97M-V on a cluster": 4.6}}, {"celsius": 1000, "log10_per_second": {"r²SCAN+rVV10": 4.7, "CCSD(T) on a cluster": 4.0, "HSE06-D3(BJ)": null, "rev-vdW-DF2": 4.5, "RPBE": 3.0, "ωB97M-V on a cluster": 4.3}}]}, {"of": "From the path's start over the saddle. The molecule can desorb instead, so this doesn't rank gases by how readily they react.", "rates": [{"celsius": 400, "log10_per_second": {"r²SCAN+rVV10": null, "CCSD(T) on a cluster": 11.0, "HSE06-D3(BJ)": null, "rev-vdW-DF2": null, "RPBE": null, "ωB97M-V on a cluster": 10.7}}, {"celsius": 600, "log10_per_second": {"r²SCAN+rVV10": null, "CCSD(T) on a cluster": 11.2, "HSE06-D3(BJ)": null, "rev-vdW-DF2": null, "RPBE": null, "ωB97M-V on a cluster": 11.0}}, {"celsius": 800, "log10_per_second": {"r²SCAN+rVV10": null, "CCSD(T) on a cluster": 11.3, "HSE06-D3(BJ)": null, "rev-vdW-DF2": null, "RPBE": null, "ωB97M-V on a cluster": 11.1}}, {"celsius": 1000, "log10_per_second": {"r²SCAN+rVV10": null, "CCSD(T) on a cluster": 11.4, "HSE06-D3(BJ)": null, "rev-vdW-DF2": null, "RPBE": null, "ωB97M-V on a cluster": 11.2}}]}, {"of": "Backwards from intermediate 1 over the saddle.", "rates": [{"celsius": 400, "log10_per_second": {"r²SCAN+rVV10": -2.8, "CCSD(T) on a cluster": -3.7, "HSE06-D3(BJ)": -2.3, "rev-vdW-DF2": -1.4, "RPBE": -1.6, "ωB97M-V on a cluster": -3.8}, "spread_in_decades": 2.4}, {"celsius": 600, "log10_per_second": {"r²SCAN+rVV10": 0.8, "CCSD(T) on a cluster": 0.1, "HSE06-D3(BJ)": 1.2, "rev-vdW-DF2": 1.9, "RPBE": 1.7, "ωB97M-V on a cluster": 0.0}, "spread_in_decades": 1.9}, {"celsius": 800, "log10_per_second": {"r²SCAN+rVV10": 3.0, "CCSD(T) on a cluster": 2.4, "HSE06-D3(BJ)": 3.3, "rev-vdW-DF2": 3.9, "RPBE": 3.8, "ωB97M-V on a cluster": 2.4}, "spread_in_decades": 1.5}, {"celsius": 1000, "log10_per_second": {"r²SCAN+rVV10": 4.5, "CCSD(T) on a cluster": 4.1, "HSE06-D3(BJ)": 4.8, "rev-vdW-DF2": 5.3, "RPBE": 5.2, "ωB97M-V on a cluster": 4.0}, "spread_in_decades": 1.3}]}]}, "notes": ["Where two minima follow each other on the path, the saddle between them wasn't located. They can differ in conformation or in bonding.", "In the potential, 1 of the 10 paths that were found reached the product with no saddle.", "HSE06-D3(BJ)'s values, and those on a cluster that build on them, are less sure, since the program warned of the surface before the step (dispersion reference change)."], "states": {"about": "All of these are r²SCAN+rVV10's, unless a key names another method. An atom's number is its place in the cell, and a bonded neighbour is any atom within about 1.3 times the sum of the covalent radii, which at a saddle can be a mere contact. Energies count from the surface before the step, with any arriving gas far away. An imaginary wavenumber is from DFT's curvature along a direction that the optimiser's model gave, so its size is a lower limit. Stiff vibrations are the harmonic ones above 1300 cm⁻¹, of the atoms around the reacting bonds alone. Bader's charges are left out where their basins were doubtful, and on a slab with covalent bonds between like atoms, where their signs can mislead. Löwdin's are on another scale, and are too positive by the electrons that their orbitals miss, as their mean shows. A slab's gap and edges are those of the whole thin slab at its k-points, surface states and underside included, so they aren't the material's own. Those points omit Γ, so they can overstate even the slab's gap, and serve only to compare states. Where a molecule has no bound empty level, its LUMO is a state of its box. The dipole is the whole cell's, and is positive where its positive end is on top.", "in_order": [{"state": "the surface before the step", "is": "a minimum", "bonded_neighbours_Å": {"Si11": "Si12 2.30, Si23 2.38, Si27 2.38", "Si12": "Si11 2.30, Si28 2.33, Si24 2.33"}, "loewdin_charges_e": {"Si11": -0.14, "Si12": 0.22, "mean of all atoms": 0.04}, "gap_eV": {"r²SCAN+rVV10": 1.17, "HSE06-D3(BJ)": 1.56}, "band_edges_from_the_vacuum_eV": {"r²SCAN+rVV10": {"highest_filled": -5.15, "lowest_empty": -3.97}, "HSE06-D3(BJ)": {"highest_filled": -5.33, "lowest_empty": -3.77}}, "dipole_e_Å": 0.14}, {"state": "the arriving gas", "is": "a molecule of H₂S", "lengths_Å": {"S159–H160": 1.34}, "stiff_vibrations_per_cm": [2704, 2718], "bonded_neighbours_Å": {"S159": "H160 1.34, H161 1.34", "H160": "S159 1.34"}, "loewdin_charges_e": {"S159": -0.18, "H160": 0.17, "mean of all atoms": 0.05}, "homo_lumo_gap_eV": {"r²SCAN+rVV10": 6.17, "HSE06-D3(BJ)": 6.45}}, {"state": "the path's start", "is": "a minimum", "energy_eV": -0.73, "lengths_Å": {"S159–Si11": 2.4, "H160–Si12": 3.61, "S159–H160": 1.35}, "stiff_vibrations_per_cm": [2621, 2631], "bonded_neighbours_Å": {"Si11": "Si27 2.35, Si23 2.35, Si12 2.39, S159 2.40", "Si12": "Si11 2.39, Si24 2.39, Si28 2.39", "S159": "H161 1.35, H160 1.35, Si11 2.40", "H160": "S159 1.35"}, "loewdin_charges_e": {"Si11": 0.2, "Si12": -0.25, "S159": 0.16, "H160": 0.19, "mean of all atoms": 0.04}, "gap_eV": {"r²SCAN+rVV10": 1.61, "HSE06-D3(BJ)": 2.03}, "dipole_e_Å": 0.63}, {"state": "the saddle", "is": "a saddle", "energy_eV": -0.67, "lengths_Å": {"S159–Si11": 2.38, "H160–Si12": 2.33, "S159–H160": 1.44}, "angles_deg": {"H160–S159–Si11": 77, "S159–H160–Si12": 128}, "imaginary_wavenumber_per_cm": 169, "stiff_vibrations_per_cm": [1656, 2622], "bonded_neighbours_Å": {"Si11": "Si23 2.34, Si27 2.34, Si12 2.40, S159 2.38", "Si12": "Si24 2.38, Si28 2.38, Si11 2.40", "S159": "H161 1.35, H160 1.44, Si11 2.38", "H160": "S159 1.44"}, "loewdin_charges_e": {"Si11": 0.21, "Si12": -0.24, "S159": 0.09, "H160": 0.14, "mean of all atoms": 0.04}, "gap_eV": {"r²SCAN+rVV10": 1.68, "HSE06-D3(BJ)": 2.08}, "dipole_e_Å": 0.46}, {"state": "intermediate 1", "is": "a minimum", "energy_eV": -2.77, "lengths_Å": {"S159–Si11": 2.16, "H160–Si12": 1.49, "S159–H160": 3.88}, "stiff_vibrations_per_cm": [2158, 2658], "bonded_neighbours_Å": {"Si11": "S159 2.16, Si27 2.35, Si23 2.36, Si12 2.42", "Si12": "H160 1.49, Si24 2.36, Si28 2.36, Si11 2.42", "S159": "H161 1.35, Si11 2.16", "H160": "Si12 1.49"}, "loewdin_charges_e": {"Si11": 0.27, "Si12": 0.14, "S159": -0.22, "H160": -0.04, "mean of all atoms": 0.04}, "gap_eV": {"r²SCAN+rVV10": 1.96, "HSE06-D3(BJ)": 2.41}, "dipole_e_Å": 0.17}, {"state": "the path's end", "is": "a minimum", "energy_eV": -2.76, "lengths_Å": {"S159–Si11": 2.16, "H160–Si12": 1.49, "S159–H160": 3.61}, "stiff_vibrations_per_cm": [2155, 2650], "bonded_neighbours_Å": {"Si11": "S159 2.16, Si23 2.36, Si27 2.36, Si12 2.41", "Si12": "H160 1.49, Si28 2.36, Si24 2.36, Si11 2.41", "S159": "H161 1.35, Si11 2.16", "H160": "Si12 1.49"}, "loewdin_charges_e": {"Si11": 0.26, "Si12": 0.15, "S159": -0.22, "H160": -0.04, "mean of all atoms": 0.04}, "gap_eV": {"r²SCAN+rVV10": 1.98, "HSE06-D3(BJ)": 2.43}, "dipole_e_Å": 0.11}]}, "structures": {"about": "Positions in Å of the reacting groups and the atoms that hold them, with the vacuum along +z. The slab is periodic in its plane, so two bonded atoms may be printed a cell apart. The minima and saddles are r²SCAN+rVV10's.", "the path's start": "Si11 8.67 7.69 14.74; Si12 10.99 7.69 15.29; Si23 7.81 5.74 13.73; Si24 11.41 5.85 13.81; Si27 7.80 9.63 13.74; Si28 11.41 9.52 13.81; S159 7.49 7.65 16.83; H160 8.26 8.53 17.50; H161 8.13 6.59 17.37", "the saddle": "Si11 8.58 7.68 14.75; Si12 10.93 7.69 15.22; Si23 7.79 5.73 13.73; Si24 11.43 5.84 13.80; Si27 7.79 9.64 13.75; Si28 11.43 9.54 13.80; S159 8.07 7.64 17.07; H160 9.50 7.69 17.06; H161 8.07 6.29 17.16", "the path's end": "Si11 8.40 7.69 14.98; Si12 10.81 7.69 14.99; Si23 7.80 5.76 13.76; Si24 11.42 5.76 13.77; Si27 7.79 9.61 13.76; Si28 11.42 9.61 13.77; S159 7.77 7.68 17.04; H160 11.32 7.69 16.39; H161 6.45 7.66 16.77"}, "run_times": ["relaxations with the learned potential PET-MAD and D3(BJ) (158 atoms): 36 s on 8 vCPUs (Intel Xeon).", "search for the step's paths with the learned potential PET-MAD and D3(BJ) (161 atoms): 4,175 s on 16 vCPUs (AMD EPYC).", "r²SCAN+rVV10 relaxation in our DFT code, with the learned potential PET-MAD choosing the steps, 4 runs (158 to 161 atoms): 59 to 199 s each on 16 vCPUs (AMD EPYC, Intel Xeon).", "r²SCAN+rVV10 single point in our DFT code, with a search for lower electronic states, 8 runs (158 to 161 atoms): 105 to 315 s each on 16 vCPUs (AMD EPYC, Intel Xeon).", "r²SCAN+rVV10 relaxation of a molecule in our DFT code, with the learned potential PET-MAD choosing the steps (3 atoms): 16 s on 8 vCPUs (AMD EPYC).", "r²SCAN+rVV10 single point of a molecule in our DFT code, with a search for lower electronic states (3 atoms): 17 s on 8 vCPUs (AMD EPYC).", "r²SCAN+rVV10 search for saddles and their ends in our DFT code, with the learned potential PET-MAD choosing the steps (161 atoms): 2,427 s on 16 vCPUs (AMD EPYC).", "rev-vdW-DF2 single point of a molecule in our DFT code, with a search for lower electronic states (3 atoms): 11 s on 8 vCPUs (AMD EPYC).", "RPBE single point of a molecule in our DFT code, with a search for lower electronic states (3 atoms): 8 s on 8 vCPUs (AMD EPYC).", "HSE06-D3(BJ) single point of a molecule in our DFT code, with a search for lower electronic states (3 atoms): 14 s on 8 vCPUs (AMD EPYC).", "rev-vdW-DF2 single point in our DFT code, with a search for lower electronic states (158 atoms): 59 s on 16 vCPUs (AMD EPYC).", "RPBE single point in our DFT code, with a search for lower electronic states (158 atoms): 40 s on 16 vCPUs (AMD EPYC).", "HSE06-D3(BJ) single point in our DFT code, with a search for lower electronic states (158 atoms): 22 s on one H200.", "rev-vdW-DF2 single points on 4 structures in our DFT code, with a search for lower electronic states (161 atoms): 293 s on 16 vCPUs (AMD EPYC).", "RPBE single points on 4 structures in our DFT code, with a search for lower electronic states (161 atoms): 305 s on 16 vCPUs (Intel Xeon).", "HSE06-D3(BJ) single points on 4 structures in our DFT code, with a search for lower electronic states (161 atoms): 7,089 s on 16 vCPUs (Intel Xeon).", "r²SCAN+rVV10 force constants by finite differences in our DFT code, 5 runs (158 to 161 atoms): 404 to 1,910 s each on 16 vCPUs (AMD EPYC, AMD EPYC 9755, Intel Xeon).", "r²SCAN+rVV10 force constants by finite differences in our DFT code (3 atoms): 31 s on 8 vCPUs (AMD EPYC).", "single points of a molecule or a capped cluster in HSE06-D3(BJ), ωB97M-V, r²SCAN+rVV10, in a triple-zeta basis, in our DFT code, 6 runs (3 to 24 atoms): 4 to 188 s each on 8 vCPUs (AMD EPYC, Intel Xeon).", "CCSD(T) of a molecule or a capped cluster in a triple-zeta basis, with MP2 in a quadruple-zeta one, in our DFT code, 5 runs (21 to 24 atoms): 63 to 285 s each on 32 vCPUs (AMD EPYC, AMD EPYC 9755, Intel Xeon).", "CCSD(T) of a molecule or a capped cluster in a triple-zeta basis, with MP2 in a quadruple-zeta one, in our DFT code (3 atoms): 5 s on 8 vCPUs (AMD EPYC)."]}